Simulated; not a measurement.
{"formula": "Mg5FeO6", "space_group": "C2/m", "property": "electric field gradients and quadrupole couplings", "method": {"name": "r²SCAN+U (U = 2.5 eV on Fe)", "program": "dft", "known_error": "In our tests on 74 crystals, none a known magnet or with a U, 83 quadrupole couplings lay typically 10% from the measured ones, but small ones can be far off, and in four salts with nearly degenerate d orbitals Fe's Mössbauer splittings were mostly 1.6 to 3 times too large."}, "notes": ["The gradients are for atoms at rest. Vzz is the tensor's principal value of largest size. A coupling is the size of eQVzz/h, for the isotope's tabulated quadrupole moment Q (Stone, IAEA, INDC(NDS)-0833, 2021). A site's number counts its element's sites in the structure's order.", "The gradients are those of the magnetic state, whose order, uneven filling of the orbitals or slight distortion can give a site a gradient or an asymmetry that the structure's symmetry forbids. Where it makes a site's atoms differ, the largest is given. An NQR line leaves out the hyperfine field of that order, which would split it.", "The remaining notes are on the crystal's structure and ground state.", "In our tests on oxides, the gap in r²SCAN with a U missed measured ones by 0.5 eV on average, and was about as often too wide as too narrow.", "r²SCAN+U can choose the wrong magnetic order, or give one to a crystal that really has none."], "caution": "The crystal's structure or ground state is in some doubt; see the notes after the results.", "structure": {"cell": {"a": 5.19, "b": 8.976, "c": 5.189, "beta": 110.05}, "sites": [["Mg", "2a", 0, 0, 0], ["Mg", "4g", 0, 0.3347, 0], ["Mg", "4h", 0, 0.1653, 0.5], ["Fe", "2d", 0, 0.5, 0.5], ["O", "4i", 0.2426, 0, 0.7577], ["O", "8j", 0.2484, 0.1701, 0.2491]], "relaxed_in": "r²SCAN+U (U = 2.5 eV on Fe)", "starting_structure": "a calculated one from the Alexandria database"}, "values": {"sites": {"Mg1": {"Vzz_1e21_V_per_m2": -0.77, "asymmetry": 0.34, "Vzz_axis": "towards a neighbouring O", "isotope": "25Mg", "quadrupole_coupling_size_MHz": 3.7, "highest_NQR_line_MHz": 1.09}, "Mg2": {"Vzz_1e21_V_per_m2": 0.38, "asymmetry": 0.05, "Vzz_axis": "towards a neighbouring O", "isotope": "25Mg", "quadrupole_coupling_size_MHz": 1.82, "highest_NQR_line_MHz": 0.546}, "Mg3": {"Vzz_1e21_V_per_m2": 0.27, "asymmetry": 0.33, "Vzz_axis": "at 80° to its shortest bond (to O)", "isotope": "25Mg", "quadrupole_coupling_size_MHz": 1.32, "highest_NQR_line_MHz": 0.388}, "Fe": {"Vzz_1e21_V_per_m2": 19.2, "asymmetry": 0.14}, "O1": {"Vzz_1e21_V_per_m2": 1.13, "asymmetry": 0.49, "isotope": "17O", "quadrupole_coupling_size_MHz": 0.702, "highest_NQR_line_MHz": 0.202}, "O2": {"Vzz_1e21_V_per_m2": 1.35, "asymmetry": 0.2, "isotope": "17O", "quadrupole_coupling_size_MHz": 0.836, "highest_NQR_line_MHz": 0.249}}}, "ground_state": {"method": "r²SCAN+U", "program": "dft", "energy_above_hull_meV_per_atom": 10, "magnetic_order": "antiferromagnetic"}, "notes_on_the_results": {"notes": ["The remaining notes are on the crystal's structure and ground state.", "The lowest calculated mixture of competing phases rests on the fitted energy of Fe, with which that metal's compounds are usually off by 0.1 eV for each of its atoms, and seldom by over 0.3. Alloys and other metal-rich compounds of Fe are left out in r²SCAN+U, and one of them might lower the mixture.", "The electrons with a U may settle in several states, and this is the lowest that a search found in this cell."]}, "run_times": {"this_property": ["r²SCAN+U single point with electric field gradients (24 atoms, 196 k-points, spin-polarised): 38 s on 16 vCPUs (AMD EPYC)."]}}